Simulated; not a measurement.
{"formula": "Ag2Al2TeS3", "space_group": "C2", "property": "point defect", "of": {"defect": "Er on Ag's site"}, "method": {"name": "r²SCAN supercell at one k-point, searched from several starting structures in PBEsol, corrected for its size, and set against HSE06's band edges, with the 4f electrons of Er held in the core, as many as Er³⁺ has", "program": "VASP 6.6.1, with our DFT code for the band edges and the permittivity, and pydefect 0.10.1 for the correction", "known_error": "This sort of defect wasn't checked systematically, but donors' levels deeper than 0.1 eV were 0.4 eV from measured ones on average, and anion vacancies' 0.6 eV; any level at which the 4f shell of Er gains or loses an electron is missing, and so is any charge that needs one; formation energies were 0.5 eV off for Schottky and Frenkel pairs, nearly all in halides, and a like calculation of neutral oxygen vacancies was 0.8 eV off."}, "notes": ["Charges from +2 to −2 were calculated, in a supercell of 48 atoms whose images lie 10.7 Å apart. There, at one mean-value k-point, away from Γ, VASP relaxed 20 defect structures with PBEsol, and then, with r²SCAN, the best at each charge that the defect held. A relaxation stops, often at its first step in the second functional, once it is predicted to gain under 4 meV more in the first or 8 meV in the second, and that gain is counted. One that runs out of steps may have up to 50 meV left. The size correction (after Kumagai and Oba) uses a static permittivity of 8.0 to 8.7 by axis.", "The band edges are HSE06's, by our DFT code, 2.6 eV apart. Aligned by the mean electrostatic potential, HSE06's valence-band top lies 0.45 eV below r²SCAN's, and its conduction-band bottom 0.09 eV above r²SCAN's, whose gap is 2.06 eV with the supercell's settings. These values leave out spin–orbit coupling, which narrows the ground state's gap by 0.05 eV. Unless it is said below, a deep level stays put while those edges move, so its depth changes by that edge's shift.", "Only the nearest neighbours are listed, so longer bonds may be left out.", "The remaining notes are on the crystal's structure and ground state.", "r²SCAN puts Cu's and Ag's filled d levels too high, so such a compound's gap is typically 0.6 to 1.1 eV too narrow, and can close."], "caution": "Some of these results are doubtful; see the notes after them.", "structure": {"cell": {"a": 12.043, "b": 5.796, "c": 6.028, "beta": 117.45}, "sites": [["Ag", "4c", 0.1412, 0, 0.8708], ["Al", "4c", 0.1313, 0.544, 0.3967], ["Te", "2a", 0, 0.3008, 0], ["S", "2b", 0, 0.7446, 0.5], ["S", "4c", 0.2496, 0.2874, 0.6989]], "relaxed_in": "r²SCAN", "starting_structure": "a calculated one from the Open Quantum Materials Database"}, "values": {"stable_charges": null, "transition_levels": null, "formation_energy_with_fermi_level_at_valence_band_top_eV": null, "formation_energy_with_fermi_level_in_mid_gap_eV": null}, "ground_state": {"method": "r²SCAN", "program": "our DFT code", "energy_above_hull_meV_per_atom": 49, "magnetic_order": "none"}, "notes_on_the_results": {"notes": ["The defect's levels aren't settled, since at a charge of −2 the whole cell rearranged. Started from the same rearrangement, the perfect supercell gains nothing that matters in PBEsol, so the rearrangement is the defect's own, and reaches too far for this cell.", "The study goes on without counting those runs of the defect, so none of the numbers below is settled. That leaves no calculated state at a charge of −2, though one there may be stable. It may lie far lower, so any formation energy below may be far too high, and any charge beyond those that were calculated is a guess. As the Fermi level rises through the gap, the defect's charge goes from +2 to +1, then 0. (+2/+1) lies 1.83 eV above the valence-band top and 0.77 eV below the conduction-band bottom: its electron traps itself on a single Er (one with 3 S and 2 Te neighbours). That comes from the closed shell's own orbital, counted from the band edge, which avoids the self-interaction that spreads such a carrier. This level moves with that edge, so HSE06's shift is no part of its depth. (+1/0) isn't settled: it comes out 2.25 eV above the valence-band top and 0.35 eV below the conduction-band bottom, but would move towards the trapped electron's level by as much as that one is too deep. The crossing (+2/0) doesn't depend on that, and lies 2.04 eV above the valence-band top.", "At a charge of +2, it has 3 S at 2.64 Å and 2 Te at 3.04 to 3.40 Å, where Ag had 3 S at 2.56 to 2.61 Å and 1 Te at 2.79 Å, and lies 0.5 Å off the site. At a charge of 0, it has 3 S at 2.61 to 2.71 Å, 2 Al at 3.06 to 3.10 Å and 2 Te at 3.19 to 3.25 Å, where Ag had 3 S at 2.56 to 2.61 Å and 1 Te at 2.79 Å, and lies 0.7 Å off the site. At a charge of +1 the defect has the trapped electron. 53% of its orbital is on one Er, with 14% in all on two S and 6% on one Al nearby. The Er's 3 bonds to S, of 2.64 Å, lengthen by 0.03 Å, and its 2 bonds to Te, of 3.04 to 3.40 Å, change by between −0.11 and +0.09 Å. Farther out, one Al at 3.76 Å moves most, by 0.39 Å inwards.", "Formation energy, not settled: 1.58 eV with the Fermi level in mid-gap (−1.02 eV at the valence-band top and 3.06 eV at the conduction-band bottom), under the conditions of growth that favour the defect most, with chemical potentials, counted from the elements at 0 K, of −4.06 eV for Er and 0.00 eV for Ag, in equilibrium with elemental Ag, solid Ag₂Te from our own calculations, solid Al₂S₃ from the Materials Project, solid AgAlTe₂ from the Materials Project and solid Er₃AlS₆ (structure by analogy). Where the energy is below zero, the defect would form until it had moved the Fermi level. These energies put the crystal 49 meV per atom above its competing phases of other formulas, so it is taken as level with them, which narrows the chemical potentials' range or fixes them.", "At a charge of +1 the defect can capture a hole from the valence-band top, which frees 1.83 eV. Its luminescence isn't settled, since its levels aren't, so these numbers are only for information. The atoms then move, by 5.4 amu^½ Å in mass-weighted distance, and give 0.70 eV to phonons, so the emission peaks at 1.13 eV. Of that relaxation, 0.10 eV is the correction for the cell's size, mostly for the ions' polarisation beyond it. The motion and its forces are only those within the cell. By the forces that set off that motion, the phonons' mean energy is 32 meV, and so the Huang–Rhys factor is 22. That makes the band 0.35 eV wide at half its height in the cold, and 0.47 eV at 300 K. The two states' parabolas cross 0.46 eV up, which is the classical barrier to capture without light. Any error in HSE06's gap passes into these energies.", "At a charge of −2 at least one starting structure didn't settle, or rearranged the whole cell, and is left out. The 4f electrons of Er are held in the core, so any band edge, level or trapping that they would bring is left out.", "These further numbers aren't settled. A state at a charge of −2 isn't counted, since the whole cell rearranged. If it is counted, then by r²SCAN's own states, at +2, +1, 0, −1 and −2, without the trapped one, the uncounted state at a charge of −2 misses being stable by 0.28 eV."]}, "run_times": {"this_property": ["Our DFT code, r²SCAN single point (8 atoms, 60 k-points): 9 s on 4 vCPUs (AMD EPYC).", "Our DFT code, HSE06 single point with band energies (8 atoms, 60 k-points, bands at 3 k-points): 64 s on 16 vCPUs (AMD EPYC).", "Our DFT code, r²SCAN single point with band energies (8 atoms, 5×5×5 k-mesh, bands at 4 k-points): 18 s on 4 vCPUs (AMD EPYC).", "Our DFT code, r²SCAN DFPT Γ-point phonons, permittivity and Born charges with their ground state (8 atoms, 96 k-points, further k-points of its own for the field's response): 30 s on 16 vCPUs (AMD EPYC).", "pydefect, finite-size charge corrections, 26 runs: 2 to 4 s each on 4 vCPUs, summing to 66 s.", "Its runs, timed or not, include those on the perfect crystal, and any on an element, but not those behind its hull of competing phases."]}}